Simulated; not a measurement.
{"formula": "PdCr2S4", "space_group": "Fd-3m", "property": "optical response and colour of a metal", "method": {"name": "r²SCAN", "program": "dft", "known_error": "In our tests on 21 metals, its reflectance near 633 nm missed the measured one by 4 percentage points in the median, but by 19 to 28 in copper, TiN and AuAl₂, and in an earlier test by 38 in VN."}, "notes": ["The spectrum is that of independent particles, without local fields or spin–orbit coupling. The free electrons' damping isn't calculated, but taken as 0.1 eV. The transitions between bands are smeared by 0.1 eV, and their lifetimes, which would smooth peaks and dips, are left out.", "A reflectance is a flat surface's at normal incidence, and the colour is that of its mirror reflection in daylight. They and ε are means over polarisations. The film is free-standing and has that mean ε, and the sunlight is AM1.5G. The sphere is far smaller than the wavelength, and a value for a range is a mean over photon energy. The dip is the lowest clear local minimum from 390 to 750 nm, and its place is only rough.", "These are the figures of the magnetic order that is given, and can change much with that order. The plasma energy and colour can be far off if the moments are false.", "The lowest plasmon is taken as the first energy at which ε₁ rises through zero with an ε₂ under 2, or under 5 if that zero is sharp. The strongest peak of energy loss can lie far higher. Over 8 eV ε₁ often grazes zero, so the plasmon can be many eV wide, and another zero could have counted. Its energy hasn't been tested against measurement.", "The remaining notes are on the crystal's structure and ground state.", "Without a U, r²SCAN can turn an insulating sulfide or selenide with moments into a metal, as r²SCAN did GaV₄S₈ in our tests, though most such metals had no gap in HSE06 either.", "r²SCAN can give a metal moments that are too large, or that the real one lacks, and can choose the wrong order."], "values": {"unscreened_plasma_energy_of_free_electrons_eV": 2.83, "lowest_plasmon_eV": 21.07, "interband_onset_eV": null, "reflectance_percent": {"450 nm": 36, "550 nm": 33, "633 nm": 29, "650 nm": 28}, "permittivity_at_633_nm": {"ε1": 8.1, "ε2": 5.7}, "dip_in_reflectance": {"wavelength_nm": 420, "reflectance_percent": 32}, "interband_ε2": {"0.5 eV": 42, "0.75 eV": 12, "1 eV": 7.1, "1.25 eV": 5.8, "1.5 eV": 3.9, "2 eV": 5.9, "3 eV": 8.8, "5 eV": 5.1}, "colour_CIELAB": {"L*": 64, "a*": -4, "b*": -4, "C*": 6}, "sunlight_absorbed_by_an_opaque_piece_percent": 61, "daylight_through_a_10_nm_film_percent": 45, "absorption_of_a_small_sphere_in_water_um2_per_um3": {"400 to 700 nm": 12, "700 to 1350 nm": 13}, "mean_interband_ε2_from_800_to_2500_nm": 11}, "structure": {"origin_choice": 2, "cell": {"a": 9.968}, "sites": [["Pd", "8a", 0.125, 0.125, 0.125], ["Cr", "16d", 0.5, 0.5, 0.5], ["S", "32e", 0.261, 0.261, 0.261]], "relaxed_in": "r²SCAN", "starting_structure": "a calculated one from the Alexandria database"}, "ground_state": {"method": "r²SCAN", "program": "dft", "energy_above_hull_meV_per_atom": 83, "magnetic_order": "ferrimagnetic"}, "notes_on_the_results": {"notes": ["The mean ε₁ first rises through zero at 1.24 eV, but with an ε₂ of 6.2 that is too damped to count as a plasmon. The lowest zero that is sharp, or has little loss, is the plasmon at 21.07 eV.", "Up to 8 eV, the mean ε₂ of the transitions between bands has a local peak of 11 at 2.6 eV. It is already over 1 at 0.3 eV, the lowest energy that is looked at, so no onset is given. A clear window, in which it stays under 1 just above the plasmon, is looked for only where the plasmon lies under 5 eV.", "Between 0.5 and 5 eV, a small sphere of it in water absorbs with its most prominent peak at 1.14 eV, where its cross-section for each volume is 19 μm² per μm³ and ε is −2.2 + 6.3i. By 5 eV that cross-section has risen further, to 66. The sphere's plasmon needs ε₁ near −3.5 and a small ε₂."]}, "run_times": {"this_property": ["r²SCAN single point with independent-particle optics (14 atoms, 7×7×7 k-mesh, 178 bands, k·p interpolation between the k-points, spin-polarised): 2.1 min on 4 vCPUs (AMD EPYC)."]}}